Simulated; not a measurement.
{"material": "PdGa on CdSe(0001)", "family": "metallic compounds on III–V and II–VI semiconductors", "design": {"semiconductor": "CdSe", "face": "(0001)", "contact": "PdGa"}, "name": "PdGa on CdSe(0001)", "semiconductor": "CdSe", "semiconductor_face": "(0001)", "contact": "PdGa", "contact_structure": "relaxed from COD 8103055", "contact_space_group": "P2_13", "spin": "none, so any magnetic order is left out", "terminating_element": null, "segregated_element": null, "method": "Periodic cells of alternating semiconductor and contact, each with two interfaces and its own orientation of the contact, which takes the strain. The learned potential PET-MAD chose each cell's endings and arrangement. Our DFT code then relaxed all but the semiconductor's middle in r²SCAN (PAW, 480 eV). A barrier joins r²SCAN's Fermi level to the bulk's HSE06 band edges through the electrostatic potential in that middle, with spin–orbit coupling in the valence edge. It is the named face's, and the interface energy is the mean of that face's and the opposite one's. The interface energy is against the bulk semiconductor and the strained contact, whose strain energy is the learned potential's, at the chemical potentials given, which are in the middle of any range that is left free, and against the pure element for any added atoms. That with no reservoir has each cell at the potentials that favour it least, of those that the two crystals allow. A relaxation has settled once its forces are under 0.12 eV/Å and the next step promises under 0.03 eV, or once they are under 0.35 eV/Å and two steps have gained under 0.03 eV.", "check_against_measurements": {"summary": "This method failed its comparison with measurements on such contacts. Against 47 published barriers of cleanly laid contacts on III–V crystals, nearly all pure metals and two on an antimony-covered face, it was 0.30 eV off (root mean square), and 0.19 eV too low on average. The difference between two contacts on one crystal was 0.22 eV off, which is worse than the 0.17 eV of predicting none, though the difference between two semiconductors under one metal did beat that. These compounds, the ordered alloys and interface energies are unchecked. So these values are this method's, and aren't known to be a real contact's.", "properties": {}}, "notes": ["on this polar face the barrier is rough, as the potential's slope in the semiconductor's middle is followed in a straight line to the face", "every interface is clean and at 0 K; the search lets the outer 3 to 4 Å of each crystal mix, which for a reactive metal can take up most or all of the contact, as that may be only 11 Å thick", "the search is short and can miss the lowest arrangement, and the barriers have no image lowering or band bending", "the k-mesh is shifted to leave out the zone's centre, so states at a band's very edge aren't sampled; a negative barrier means that the Fermi level lies in the band, and its size is rough", "VASP supplied the band edges' small steps from the k-mesh to the true extrema, and the spin–orbit shift", "the search could add or remove outer atoms, so the element that meets the contact needn't be the one that usually ends this face", "the comparison with measurements above has no II–VI crystal; in a separate one, electron barriers on ZnS, ZnTe and CdTe were nearly 0.4 eV too low"], "caution": "Some of these results are doubtful; see the notes after them.", "electron_barrier_eV": -0.13, "hole_barrier_eV": 1.54, "hse06_band_gap_eV": 1.41, "interface_energy_J_per_m2": 0.98, "interface_energy_with_no_reservoir_J_per_m2": 1.43, "values_are": "means over the cells", "cells_without_a_result": 0, "barrier_standard_error_eV": 0.1, "barrier_standard_error_is": "from the 0.14 eV by which such a contact's cells usually scatter", "chemical_potentials_against_the_elements_eV": {"Cd": -0.76, "Se": -0.76, "Pd": -0.66, "Ga": -0.66}, "cells": [{"contact_face": "(111)", "contact_strains_percent": [-4.3, -4.3], "area_angstrom2": 114.5, "formula": "Cd49Ga58Pd60Se56", "electron_barrier_eV": -0.18, "hole_barrier_eV": 1.6, "interface_energy_J_per_m2": 0.93, "rough_electron_barrier_at_the_opposite_face_eV": 0.39, "k_mesh": [4, 4, 1], "largest_force_eV_per_angstrom": 0.051, "relaxation_settled": true, "thickest_mixed_layer_angstrom": 0.0, "contact_atoms": 118, "contact_atoms_over_3.6_angstrom_from_the_semiconductors": 82, "structure_from_the_learned_potential": {"lattice_angstrom": [[-2.173, -11.292, 0.0], [8.692, -7.528, 0.0], [2.898, -5.059, 41.913]], "species": ["Pd", "Pd", "Pd", "Pd", "Pd", "Pd", "Pd", "Pd", "Pd", "Ga", "Ga", "Ga", "Pd", "Pd", "Pd", "Ga", "Ga", "Ga", "Ga", "Ga", "Ga", "Ga", "Ga", "Ga", "Pd", "Pd", "Pd", "Pd", "Pd", "Pd", "Pd", "Pd", "Pd", "Se", "Se", "Se", "Se", "Se", "Se", "Se", "Cd", "Cd", "Cd", "Cd", "Cd", "Cd", "Cd", "Se", "Se", "Se", "Se", "Se", "Se", "Se", "Cd", "Cd", "Cd", "Cd", "Cd", "Cd", "Cd", "Se", "Se", "Se", "Se", "Se", "Se", "Se", "Cd", "Cd", "Cd", "Cd", "Cd", "Cd", "Cd", "Se", "Se", "Se", "Se", "Se", "Se", "Se", "Cd", "Cd", "Cd", "Cd", "Cd", "Cd", "Cd", "Se", "Se", "Se", "Se", "Se", "Se", "Se", "Cd", "Cd", "Cd", "Cd", "Cd", "Cd", "Cd", "Se", "Se", "Se", "Se", "Se", "Se", "Se", "Cd", "Cd", "Cd", "Cd", "Cd", "Cd", "Cd", "Se", "Se", "Se", "Se", "Se", "Se", "Se", "Cd", "Cd", "Cd", "Cd", "Cd", "Cd", "Cd", "Se", "Se", "Se", "Se", "Se", "Se", "Se", "Ga", "Ga", "Ga", "Ga", "Pd", "Pd", "Pd", "Ga", "Ga", "Ga", "Ga", "Ga", "Ga", "Pd", "Pd", "Pd", "Pd", "Pd", "Pd", "Pd", "Pd", "Pd", "Ga", "Ga", "Ga", "Pd", "Pd", "Pd", "Ga", "Ga", "Ga", "Ga", "Ga", "Ga", "Ga", "Ga", "Ga", "Pd", "Pd", "Pd", "Pd", "Pd", "Pd", "Pd", "Pd", "Pd", "Ga", "Ga", "Ga", "Pd", "Pd", "Pd", "Ga", "Ga", "Ga", "Ga", "Ga", "Ga", "Ga", "Ga", "Ga", "Pd", "Pd", "Pd", "Pd", "Pd", "Pd", "Pd", "Pd", "Pd", "Ga", "Ga", "Ga", "Pd", "Pd", "Pd", "Ga", "Ga", "Ga", "Ga", "Ga", "Ga", "Ga", "Ga", "Ga"], "cartesian_positions_angstrom": [[8.489, -7.384, -17.942], [4.535, -4.872, -17.933], [-0.004, -12.738, -17.938], [4.144, -12.401, -17.936], [6.704, -11.144, -17.938], [4.344, -7.718, -17.939], [0.219, -9.883, -17.923], [6.504, -14.02, -17.924], [1.95, -6.104, -17.92], [6.512, -8.749, -17.038], [-0.008, -7.496, -17.01], [2.168, -13.769, -16.986], [0.659, -3.7, -16.811], [2.949, -9.972, -16.812], [5.065, -16.346, -16.81], [0.562, -1.378, -15.879], [5.279, -6.295, -15.87], [1.045, -11.291, -15.867], [4.873, -14.036, -15.868], [2.756, -4.683, -15.863], [5.004, -11.043, -15.871], [-1.463, -9.83, -15.845], [7.392, -12.593, -15.843], [2.745, -7.591, -15.849], [0.882, -6.07, -15.102], [0.786, -8.976, -15.096], [7.008, -14.97, -15.092], [7.218, -10.252, -15.076], [4.86, -8.607, -15.074], [7.465, -7.388, -15.073], [0.494, -13.54, -15.061], [2.808, -15.326, -15.057], [3.199, -12.434, -15.059], [6.515, -8.762, -13.008], [6.496, -16.087, -12.834], [1.994, -8.89, -12.832], [0.192, -5.113, -12.824], [4.268, -12.53, -12.76], [4.386, -4.929, -12.758], [0.037, -12.607, -12.751], [6.608, -11.426, -12.182], [4.168, -7.504, -12.175], [-2.083, -11.132, -12.17], [2.142, -11.307, -11.786], [4.338, -14.996, -11.778], [-0.006, -7.528, -11.729], [2.208, -3.77, -11.78], [6.525, -11.255, -9.466], [6.492, -18.815, -9.459], [4.361, -7.536, -9.463], [2.17, -11.277, -9.169], [4.349, -15.044, -9.164], [-0.002, -7.518, -9.125], [2.168, -3.759, -9.164], [4.346, -5.08, -8.412], [-0.063, -12.502, -8.413], [6.513, -16.378, -8.405], [4.407, -12.496, -8.413], [2.242, -8.738, -8.406], [-0.069, -4.964, -8.407], [6.517, -8.773, -8.445], [4.346, -5.018, -5.757], [0.0, -12.546, -5.757], [6.519, -16.31, -5.757], [4.346, -12.546, -5.757], [2.173, -8.782, -5.757], [0.0, -5.018, -5.757], [6.519, -8.782, -5.757], [4.346, -15.055, -4.877], [2.173, -11.292, -4.877], [0.0, -7.528, -4.877], [6.519, -11.292, -4.877], [4.346, -7.528, -4.877], [2.173, -3.764, -4.877], [0.0, 0.0, -4.877], [4.346, -15.055, -2.212], [2.173, -11.292, -2.212], [0.0, -7.528, -2.212], [6.519, -11.292, -2.212], [4.346, -7.528, -2.212], [2.173, -3.764, -2.212], [0.0, 0.0, -2.212], [4.346, -5.018, -1.332], [0.0, -12.546, -1.332], [6.519, -16.31, -1.332], [4.346, -12.546, -1.332], [2.173, -8.782, -1.332], [0.0, -5.018, -1.332], [6.519, -8.782, -1.332], [4.346, -5.018, 1.332], [0.0, -12.546, 1.332], [6.519, -16.31, 1.332], [4.346, -12.546, 1.332], [2.173, -8.782, 1.332], [0.0, -5.018, 1.332], [6.519, -8.782, 1.332], [4.346, -15.055, 2.212], [2.173, -11.292, 2.212], [0.0, -7.528, 2.212], [6.519, -11.292, 2.212], [4.346, -7.528, 2.212], [2.173, -3.764, 2.212], [0.0, 0.0, 2.212], [4.346, -15.055, 4.877], [2.173, -11.292, 4.877], [0.0, -7.528, 4.877], [6.519, -11.292, 4.877], [4.346, -7.528, 4.877], [2.173, -3.764, 4.877], [0.0, 0.0, 4.877], [4.346, -5.018, 5.757], [0.0, -12.546, 5.757], [6.519, -16.31, 5.757], [4.346, -12.546, 5.757], [2.173, -8.782, 5.757], [0.0, -5.018, 5.757], [6.519, -8.782, 5.757], [4.346, -5.027, 8.565], [0.061, -12.642, 8.432], [6.412, -16.33, 8.431], [4.309, -12.606, 8.417], [2.216, -8.692, 8.43], [0.06, -5.031, 8.417], [6.491, -8.732, 8.416], [6.517, -11.298, 8.918], [2.18, -11.224, 9.126], [8.752, -7.582, 9.128], [-0.07, -7.565, 9.128], [4.372, -7.52, 9.5], [2.172, -3.806, 9.5], [4.319, -15.048, 9.501], [6.518, -11.299, 11.59], [2.122, -10.86, 11.784], [-1.776, -11.474, 11.79], [-0.358, -7.793, 11.79], [4.786, -7.597, 12.213], [4.175, -14.642, 12.214], [1.892, -4.126, 12.217], [-0.004, -10.044, 12.822], [5.748, -9.615, 13.306], [-0.339, -3.946, 13.309], [5.441, -12.799, 13.309], [7.155, -7.444, 13.469], [0.838, -6.249, 13.469], [2.86, -12.662, 13.472], [4.817, -16.313, 14.049], [3.019, -7.311, 14.052], [3.02, -2.726, 14.05], [2.812, -10.183, 14.115], [0.631, -1.118, 14.12], [-1.286, -7.53, 14.121], [0.657, -11.566, 14.982], [0.987, -8.702, 14.984], [-1.664, -9.852, 14.984], [7.494, -9.954, 15.09], [4.859, -11.114, 15.089], [7.184, -12.818, 15.089], [2.698, -4.966, 15.163], [3.035, -14.92, 15.164], [5.116, -6.468, 15.164], [7.214, -7.562, 16.003], [0.708, -6.244, 16.0], [2.928, -12.558, 16.002], [5.772, -15.071, 16.245], [3.618, -8.767, 16.244], [1.458, -2.522, 16.243], [5.596, -12.694, 17.058], [-0.895, -11.421, 17.027], [3.464, -6.425, 17.112], [3.823, -16.373, 17.116], [-0.507, -3.862, 17.061], [1.635, -10.121, 17.025], [-0.758, -8.585, 17.029], [3.564, -3.559, 17.114], [5.76, -9.803, 17.065], [-0.953, -6.15, 18.016], [1.238, -12.406, 18.001], [5.594, -7.397, 18.073], [3.598, -14.04, 18.07], [7.962, -9.042, 18.022], [1.421, -7.782, 17.999], [6.016, -17.465, 18.006], [1.657, -4.92, 18.069], [3.835, -11.167, 18.021], [5.788, -15.071, 18.952], [1.452, -2.51, 18.951], [3.61, -8.785, 18.952], [-0.007, -10.046, 19.226], [4.344, -5.023, 19.246], [6.51, -11.294, 19.238], [-0.174, -7.664, 20.03], [2.002, -13.93, 20.07], [6.354, -8.923, 20.062], [-1.983, -11.376, 20.043], [2.364, -6.365, 20.063], [4.538, -12.618, 20.061], [2.134, -11.092, 20.043], [6.491, -6.071, 20.078], [-0.046, -4.814, 20.054], [1.953, -8.663, 20.983], [4.14, -14.928, 21.003], [-0.209, -2.385, 20.99], [6.511, -16.561, 20.987], [2.161, -4.013, 20.99], [4.323, -10.278, 20.995], [0.207, -12.439, 20.994], [4.555, -7.42, 21.0], [6.726, -13.693, 20.986], [-0.005, -10.057, 21.96], [4.352, -5.021, 21.966], [6.503, -11.292, 21.964], [2.891, -12.549, 22.202], [7.241, -7.536, 22.207], [0.715, -6.281, 22.175], [2.714, -10.171, 23.031], [4.916, -16.445, 23.042], [0.553, -3.9, 23.012], [0.921, -13.894, 23.033], [5.254, -8.856, 23.045], [-1.258, -7.613, 23.013], [5.04, -13.586, 23.036], [0.682, -1.068, 23.046], [2.858, -7.328, 23.018]]}, "structure_relaxed_in_r2scan": {"lattice_angstrom": [[-2.173, -11.292, 0.0], [8.692, -7.528, 0.0], [2.877, -5.059, 41.974]], "species": ["Pd", "Pd", "Pd", "Pd", "Pd", "Pd", "Pd", "Pd", "Pd", "Ga", "Ga", "Ga", "Pd", "Pd", "Pd", "Ga", "Ga", "Ga", "Ga", "Ga", "Ga", "Ga", "Ga", "Ga", "Pd", "Pd", "Pd", "Pd", "Pd", "Pd", "Pd", "Pd", "Pd", "Se", "Se", "Se", "Se", "Se", "Se", "Se", "Cd", "Cd", "Cd", "Cd", "Cd", "Cd", "Cd", "Se", "Se", "Se", "Se", "Se", "Se", "Se", "Cd", "Cd", "Cd", "Cd", "Cd", "Cd", "Cd", "Se", "Se", "Se", "Se", "Se", "Se", "Se", "Cd", "Cd", "Cd", "Cd", "Cd", "Cd", "Cd", "Se", "Se", "Se", "Se", "Se", "Se", "Se", "Cd", "Cd", "Cd", "Cd", "Cd", "Cd", "Cd", "Se", "Se", "Se", "Se", "Se", "Se", "Se", "Cd", "Cd", "Cd", "Cd", "Cd", "Cd", "Cd", "Se", "Se", "Se", "Se", "Se", "Se", "Se", "Cd", "Cd", "Cd", "Cd", "Cd", "Cd", "Cd", "Se", "Se", "Se", "Se", "Se", "Se", "Se", "Cd", "Cd", "Cd", "Cd", "Cd", "Cd", "Cd", "Se", "Se", "Se", "Se", "Se", "Se", "Se", "Ga", "Ga", "Ga", "Ga", "Pd", "Pd", "Pd", "Ga", "Ga", "Ga", "Ga", "Ga", "Ga", "Pd", "Pd", "Pd", "Pd", "Pd", "Pd", "Pd", "Pd", "Pd", "Ga", "Ga", "Ga", "Pd", "Pd", "Pd", "Ga", "Ga", "Ga", "Ga", "Ga", "Ga", "Ga", "Ga", "Ga", "Pd", "Pd", "Pd", "Pd", "Pd", "Pd", "Pd", "Pd", "Pd", "Ga", "Ga", "Ga", "Pd", "Pd", "Pd", "Ga", "Ga", "Ga", "Ga", "Ga", "Ga", "Ga", "Ga", "Ga", "Pd", "Pd", "Pd", "Pd", "Pd", "Pd", "Pd", "Pd", "Pd", "Ga", "Ga", "Ga", "Pd", "Pd", "Pd", "Ga", "Ga", "Ga", "Ga", "Ga", "Ga", "Ga", "Ga", "Ga"], "cartesian_positions_angstrom": [[8.484, -7.38, -17.992], [4.53, -4.889, -17.959], [-0.017, -12.734, -17.963], [4.146, -12.395, -17.977], [6.712, -11.162, -17.983], [4.322, -7.73, -17.982], [0.214, -9.899, -17.957], [6.486, -14.027, -17.972], [1.95, -6.097, -17.972], [6.507, -8.757, -17.134], [-0.015, -7.5, -17.06], [2.162, -13.765, -17.027], [0.669, -3.702, -16.832], [2.941, -9.972, -16.828], [5.064, -16.348, -16.831], [0.571, -1.393, -15.906], [5.279, -6.298, -15.899], [1.053, -11.306, -15.899], [4.864, -14.038, -15.924], [2.764, -4.689, -15.902], [4.999, -11.052, -15.915], [-1.477, -9.829, -15.892], [7.409, -12.597, -15.9], [2.744, -7.59, -15.89], [0.885, -6.088, -15.133], [0.762, -8.978, -15.125], [7.018, -14.95, -15.12], [7.199, -10.256, -15.125], [4.868, -8.608, -15.122], [7.462, -7.422, -15.136], [0.514, -13.547, -15.068], [2.806, -15.324, -15.074], [3.203, -12.45, -15.075], [6.521, -8.754, -13.01], [6.528, -16.055, -12.784], [1.963, -8.879, -12.783], [0.208, -5.132, -12.779], [4.254, -12.491, -12.727], [4.422, -4.929, -12.729], [0.01, -12.628, -12.72], [6.623, -11.416, -12.206], [4.167, -7.518, -12.194], [-2.101, -11.116, -12.184], [2.105, -11.302, -11.768], [4.357, -14.965, -11.767], [0.0, -7.515, -11.66], [2.227, -3.791, -11.761], [6.524, -11.254, -9.458], [6.493, -18.818, -9.446], [4.366, -7.534, -9.452], [2.167, -11.279, -9.142], [4.352, -15.04, -9.142], [-0.0, -7.517, -9.06], [2.174, -3.762, -9.136], [4.352, -5.084, -8.421], [-0.066, -12.502, -8.42], [6.507, -16.387, -8.414], [4.411, -12.493, -8.422], [2.256, -8.738, -8.415], [-0.074, -4.953, -8.414], [6.517, -8.774, -8.458], [4.346, -5.018, -5.757], [0.0, -12.546, -5.757], [6.519, -16.31, -5.757], [4.346, -12.546, -5.757], [2.173, -8.782, -5.757], [0.0, -5.018, -5.757], [6.519, -8.782, -5.757], [4.346, -15.055, -4.877], [2.173, -11.292, -4.877], [0.0, -7.528, -4.877], [6.519, -11.292, -4.877], [4.346, -7.528, -4.877], [2.173, -3.764, -4.877], [0.0, 0.0, -4.877], [4.346, -15.055, -2.212], [2.173, -11.292, -2.212], [0.0, -7.528, -2.212], [6.519, -11.292, -2.212], [4.346, -7.528, -2.212], [2.173, -3.764, -2.212], [0.0, 0.0, -2.212], [4.346, -5.018, -1.332], [0.0, -12.546, -1.332], [6.519, -16.31, -1.332], [4.346, -12.546, -1.332], [2.173, -8.782, -1.332], [0.0, -5.018, -1.332], [6.519, -8.782, -1.332], [4.346, -5.018, 1.332], [0.0, -12.546, 1.332], [6.519, -16.31, 1.332], [4.346, -12.546, 1.332], [2.173, -8.782, 1.332], [0.0, -5.018, 1.332], [6.519, -8.782, 1.332], [4.346, -15.055, 2.212], [2.173, -11.292, 2.212], [0.0, -7.528, 2.212], [6.519, -11.292, 2.212], [4.346, -7.528, 2.212], [2.173, -3.764, 2.212], [0.0, 0.0, 2.212], [4.346, -15.055, 4.877], [2.173, -11.292, 4.877], [0.0, -7.528, 4.877], [6.519, -11.292, 4.877], [4.346, -7.528, 4.877], [2.173, -3.764, 4.877], [0.0, 0.0, 4.877], [4.346, -5.018, 5.757], [0.0, -12.546, 5.757], [6.519, -16.31, 5.757], [4.346, -12.546, 5.757], [2.173, -8.782, 5.757], [0.0, -5.018, 5.757], [6.519, -8.782, 5.757], [4.348, -5.025, 8.534], [0.063, -12.64, 8.41], [6.417, -16.325, 8.411], [4.313, -12.598, 8.396], [2.216, -8.69, 8.411], [0.06, -5.031, 8.398], [6.497, -8.731, 8.396], [6.521, -11.295, 8.937], [2.182, -11.228, 9.136], [8.751, -7.575, 9.138], [-0.063, -7.561, 9.15], [4.374, -7.52, 9.49], [2.173, -3.804, 9.492], [4.322, -15.043, 9.489], [6.527, -11.297, 11.585], [2.103, -10.875, 11.768], [-1.77, -11.432, 11.77], [-0.32, -7.807, 11.785], [4.792, -7.612, 12.182], [4.197, -14.637, 12.175], [1.892, -4.117, 12.185], [0.008, -10.047, 12.82], [5.741, -9.615, 13.304], [-0.314, -3.924, 13.311], [5.454, -12.817, 13.308], [7.144, -7.429, 13.48], [0.865, -6.244, 13.478], [2.862, -12.683, 13.477], [4.819, -16.306, 14.042], [3.037, -7.311, 14.044], [3.024, -2.732, 14.047], [2.856, -10.188, 14.092], [0.614, -1.131, 14.098], [-1.288, -7.496, 14.115], [0.649, -11.604, 14.952], [1.05, -8.694, 14.965], [-1.679, -9.818, 14.962], [7.496, -9.94, 15.096], [4.863, -11.123, 15.091], [7.208, -12.81, 15.091], [2.705, -4.972, 15.181], [3.04, -14.913, 15.188], [5.124, -6.462, 15.19], [7.238, -7.555, 16.009], [0.702, -6.261, 16.011], [2.917, -12.533, 16.009], [5.767, -15.057, 16.265], [3.642, -8.759, 16.274], [1.457, -2.529, 16.265], [5.614, -12.684, 17.071], [-0.896, -11.415, 17.014], [3.471, -6.418, 17.15], [3.821, -16.371, 17.158], [-0.533, -3.856, 17.08], [1.641, -10.12, 17.03], [-0.741, -8.587, 17.008], [3.574, -3.57, 17.145], [5.78, -9.837, 17.083], [-0.955, -6.147, 18.014], [1.234, -12.393, 17.986], [5.601, -7.396, 18.048], [3.597, -14.047, 18.061], [7.962, -9.054, 18.031], [1.418, -7.796, 18.005], [6.043, -17.461, 18.009], [1.667, -4.918, 18.056], [3.86, -11.174, 18.023], [5.796, -15.057, 18.97], [1.45, -2.499, 18.964], [3.618, -8.794, 18.966], [-0.01, -10.048, 19.294], [4.337, -5.023, 19.327], [6.506, -11.297, 19.326], [-0.178, -7.662, 20.034], [1.994, -13.922, 20.073], [6.35, -8.92, 20.069], [-2.003, -11.37, 20.058], [2.345, -6.363, 20.075], [4.524, -12.614, 20.078], [2.139, -11.112, 20.042], [6.493, -6.084, 20.078], [-0.05, -4.83, 20.054], [1.957, -8.655, 20.97], [4.132, -14.914, 20.988], [-0.208, -2.37, 20.983], [6.488, -16.562, 20.988], [2.13, -4.02, 20.996], [4.299, -10.283, 21.009], [0.21, -12.446, 20.991], [4.568, -7.43, 20.992], [6.731, -13.709, 20.999], [-0.017, -10.044, 21.973], [4.342, -5.02, 21.992], [6.504, -11.292, 21.981], [2.869, -12.552, 22.256], [7.228, -7.535, 22.269], [0.701, -6.29, 22.213], [2.695, -10.168, 23.023], [4.891, -16.443, 23.038], [0.517, -3.902, 23.015], [0.89, -13.893, 23.034], [5.231, -8.847, 23.055], [-1.286, -7.62, 23.02], [5.016, -13.602, 23.035], [0.664, -1.083, 23.043], [2.854, -7.336, 23.011]]}}, {"contact_face": "(111)", "contact_strains_percent": [-4.3, -4.3], "area_angstrom2": 114.5, "formula": "Cd49Ga59Pd60Se56", "electron_barrier_eV": -0.07, "hole_barrier_eV": 1.48, "interface_energy_J_per_m2": 1.04, "rough_electron_barrier_at_the_opposite_face_eV": 0.27, "k_mesh": [4, 4, 1], "largest_force_eV_per_angstrom": 0.07, "relaxation_settled": true, "thickest_mixed_layer_angstrom": 0.0, "contact_atoms": 119, "contact_atoms_over_3.6_angstrom_from_the_semiconductors": 85, "structure_from_the_learned_potential": {"lattice_angstrom": [[-2.173, 11.292, 0.0], [-8.692, -7.528, 0.0], [-4.539, -0.127, 41.951]], "species": ["Pd", "Pd", "Pd", "Pd", "Pd", "Pd", "Pd", "Pd", "Pd", "Ga", "Ga", "Ga", "Pd", "Pd", "Pd", "Ga", "Ga", "Ga", "Ga", "Ga", "Ga", "Ga", "Ga", "Ga", "Pd", "Pd", "Pd", "Pd", "Pd", "Pd", "Pd", "Pd", "Pd", "Se", "Se", "Se", "Se", "Se", "Se", "Se", "Cd", "Cd", "Cd", "Cd", "Cd", "Cd", "Cd", "Se", "Se", "Se", "Se", "Se", "Se", "Se", "Cd", "Cd", "Cd", "Cd", "Cd", "Cd", "Cd", "Se", "Se", "Se", "Se", "Se", "Se", "Se", "Cd", "Cd", "Cd", "Cd", "Cd", "Cd", "Cd", "Se", "Se", "Se", "Se", "Se", "Se", "Se", "Cd", "Cd", "Cd", "Cd", "Cd", "Cd", "Cd", "Se", "Se", "Se", "Se", "Se", "Se", "Se", "Cd", "Cd", "Cd", "Cd", "Cd", "Cd", "Cd", "Se", "Se", "Se", "Se", "Se", "Se", "Se", "Cd", "Cd", "Cd", "Cd", "Cd", "Cd", "Cd", "Se", "Se", "Se", "Se", "Se", "Se", "Se", "Cd", "Cd", "Cd", "Cd", "Cd", "Cd", "Cd", "Se", "Se", "Se", "Se", "Se", "Se", "Se", "Ga", "Ga", "Ga", "Pd", "Pd", "Pd", "Ga", "Ga", "Ga", "Ga", "Ga", "Ga", "Ga", "Ga", "Pd", "Pd", "Pd", "Pd", "Pd", "Pd", "Pd", "Pd", "Pd", "Ga", "Pd", "Ga", "Ga", "Pd", "Pd", "Ga", "Ga", "Ga", "Ga", "Ga", "Ga", "Ga", "Ga", "Ga", "Pd", "Pd", "Pd", "Pd", "Pd", "Pd", "Pd", "Pd", "Pd", "Ga", "Ga", "Ga", "Pd", "Pd", "Pd", "Ga", "Ga", "Ga", "Ga", "Ga", "Ga", "Ga", "Ga", "Ga", "Pd", "Pd", "Pd", "Pd", "Pd", "Pd", "Pd", "Pd", "Pd", "Ga", "Ga", "Ga", "Pd", "Pd", "Pd", "Ga", "Ga", "Ga", "Ga", "Ga", "Ga", "Ga", "Ga", "Ga"], "cartesian_positions_angstrom": [[-4.389, 3.122, -17.959], [-2.805, -1.262, -17.95], [-8.491, -5.223, -17.945], [-7.196, 3.756, -17.949], [-4.13, 7.3, -17.935], [-6.309, 1.012, -17.934], [-9.375, -2.503, -17.917], [-6.555, -3.098, -17.925], [-2.192, 9.429, -17.906], [-3.114, 5.14, -17.01], [-5.188, -1.14, -17.004], [-9.566, 3.949, -17.0], [-6.698, 6.413, -16.831], [-2.333, 1.379, -16.808], [-8.857, 0.137, -16.8], [-5.659, 4.29, -15.932], [-5.379, 8.342, -15.914], [-6.846, -4.698, -15.902], [-1.082, 3.336, -15.852], [-1.267, -0.67, -15.836], [-4.652, 1.501, -15.859], [-7.482, 2.066, -15.856], [-7.889, -2.006, -15.835], [-2.519, 7.89, -15.815], [-1.546, 5.668, -15.125], [-6.45, -0.043, -15.12], [-9.878, 2.317, -15.105], [-3.5, 3.497, -15.083], [-8.601, -6.18, -15.074], [-3.581, -0.686, -15.056], [-4.34, 6.302, -15.029], [-5.628, -2.76, -15.011], [-7.938, 4.411, -15.027], [-6.512, 6.241, -13.159], [-2.235, -1.245, -12.871], [-6.438, -1.197, -12.839], [-4.323, 2.596, -12.814], [-8.783, 2.553, -12.813], [-8.69, -5.064, -12.776], [-2.143, 6.215, -12.756], [-6.466, -3.823, -12.047], [-4.403, 7.52, -12.036], [-6.51, 3.836, -11.989], [-8.682, 0.019, -11.96], [-4.283, 0.094, -11.886], [-0.096, -0.003, -11.851], [-2.146, 3.718, -11.828], [-6.495, -3.752, -9.376], [-4.358, 7.523, -9.367], [-6.54, 3.784, -9.333], [-8.681, 0.005, -9.298], [-4.356, 0.027, -9.252], [-0.019, -0.011, -9.219], [-2.156, 3.77, -9.199], [-8.644, -5.009, -8.41], [-2.181, 6.309, -8.414], [-6.522, -1.265, -8.412], [-8.683, 2.506, -8.408], [-2.202, -1.28, -8.405], [-4.371, 2.543, -8.404], [-6.518, 6.286, -8.412], [-8.692, -5.018, -5.757], [-2.173, 6.273, -5.757], [-6.519, -1.255, -5.757], [-8.692, 2.509, -5.757], [-2.173, -1.255, -5.757], [-4.346, 2.509, -5.757], [-6.519, 6.273, -5.757], [-6.519, -3.764, -4.877], [-8.692, 0.0, -4.877], [-4.346, 0.0, -4.877], [-6.519, 3.764, -4.877], [0.0, 0.0, -4.877], [-2.173, 3.764, -4.877], [-4.346, 7.528, -4.877], [-6.519, -3.764, -2.212], [-8.692, 0.0, -2.212], [-4.346, 0.0, -2.212], [-6.519, 3.764, -2.212], [0.0, 0.0, -2.212], [-2.173, 3.764, -2.212], [-4.346, 7.528, -2.212], [-8.692, -5.018, -1.332], [-2.173, 6.273, -1.332], [-6.519, -1.255, -1.332], [-8.692, 2.509, -1.332], [-2.173, -1.255, -1.332], [-4.346, 2.509, -1.332], [-6.519, 6.273, -1.332], [-8.692, -5.018, 1.332], [-2.173, 6.273, 1.332], [-6.519, -1.255, 1.332], [-8.692, 2.509, 1.332], [-2.173, -1.255, 1.332], [-4.346, 2.509, 1.332], [-6.519, 6.273, 1.332], [-6.519, -3.764, 2.212], [-8.692, 0.0, 2.212], [-4.346, 0.0, 2.212], [-6.519, 3.764, 2.212], [0.0, 0.0, 2.212], [-2.173, 3.764, 2.212], [-4.346, 7.528, 2.212], [-6.519, -3.764, 4.877], [-8.692, 0.0, 4.877], [-4.346, 0.0, 4.877], [-6.519, 3.764, 4.877], [0.0, 0.0, 4.877], [-2.173, 3.764, 4.877], [-4.346, 7.528, 4.877], [-8.692, -5.018, 5.757], [-2.173, 6.273, 5.757], [-6.519, -1.255, 5.757], [-8.692, 2.509, 5.757], [-2.173, -1.255, 5.757], [-4.346, 2.509, 5.757], [-6.519, 6.273, 5.757], [-8.679, -5.021, 8.398], [-2.201, 6.317, 8.434], [-6.593, -1.305, 8.418], [-8.736, 2.637, 8.464], [-2.184, -1.288, 8.469], [-4.266, 2.488, 8.445], [-6.452, 6.188, 8.416], [-8.709, 0.092, 9.15], [-4.391, -0.036, 9.178], [-6.444, -3.843, 9.207], [-2.1, 3.813, 9.264], [-4.376, 7.509, 9.366], [-0.095, 0.064, 9.395], [-6.47, 3.677, 9.346], [-5.139, -0.379, 11.78], [-9.27, 0.636, 11.775], [-6.558, -4.36, 11.809], [-1.691, 4.078, 11.937], [-5.742, 3.746, 11.926], [-0.762, 0.454, 12.043], [-4.652, 7.575, 12.083], [-3.518, 2.918, 13.044], [-5.984, -2.37, 13.028], [-10.456, 2.361, 13.088], [-7.655, 5.122, 13.408], [-3.105, 0.232, 13.432], [-9.791, -1.33, 13.424], [-7.91, -6.13, 14.03], [-3.484, 6.402, 14.029], [-4.404, 9.214, 14.029], [-6.216, 7.006, 14.09], [-8.797, -3.487, 14.14], [-6.577, 2.959, 14.12], [-8.404, 0.646, 14.152], [-5.502, 0.22, 14.199], [-7.289, -1.412, 14.994], [-8.923, 2.978, 15.008], [-2.209, 8.39, 15.098], [-4.504, -2.019, 15.104], [-2.451, 4.278, 15.131], [-6.514, -4.128, 15.127], [-5.222, 4.942, 15.159], [-0.849, -0.159, 15.19], [-4.402, 2.216, 15.189], [-3.198, 0.097, 16.008], [-6.877, 1.254, 16.237], [-9.742, -1.278, 16.011], [-7.613, 5.019, 16.038], [-9.046, -5.022, 16.208], [-4.689, 7.539, 16.253], [-2.692, 2.689, 17.087], [-4.885, -3.583, 17.134], [-9.249, 1.444, 17.094], [-7.701, -3.055, 17.113], [-3.369, 9.488, 17.154], [-5.552, 3.246, 17.179], [-10.182, 4.14, 17.118], [-3.678, 5.398, 17.14], [-5.826, -0.883, 17.098], [-6.648, -5.14, 18.073], [-2.276, 7.402, 18.031], [-4.467, 1.154, 18.061], [-1.434, 4.66, 18.061], [-3.616, -1.59, 18.03], [-7.977, 3.4, 18.052], [-1.654, 0.508, 18.09], [-6.02, 5.535, 18.099], [-8.16, -0.76, 18.026], [-9.045, -5.004, 18.98], [-4.689, 7.549, 18.989], [-6.874, 1.26, 18.99], [-3.965, 3.78, 19.285], [-6.143, -2.504, 19.28], [-10.492, 2.512, 19.284], [-6.353, 3.951, 20.105], [-8.524, -2.32, 20.082], [-2.011, -1.066, 20.096], [-2.627, 5.753, 20.089], [-4.798, -0.525, 20.077], [-9.154, 4.489, 20.097], [-2.939, 1.628, 20.094], [-7.293, 6.643, 20.112], [-9.454, 0.358, 20.073], [-1.576, 3.648, 21.025], [-3.743, -2.626, 21.026], [-8.094, 2.386, 21.02], [-5.064, 5.928, 21.037], [-7.231, -0.358, 21.019], [-0.714, 0.903, 21.032], [-5.285, 1.761, 21.027], [-7.467, -4.508, 21.029], [-3.114, 8.031, 21.029], [-3.984, 3.79, 22.007], [-6.128, -2.497, 22.001], [-10.499, 2.505, 21.994], [-7.604, 5.031, 22.237], [-9.769, -1.248, 22.229], [-3.249, 0.01, 22.234], [-7.809, -6.09, 23.063], [-3.464, 6.46, 23.074], [-5.62, 0.19, 23.062], [-6.257, 7.005, 23.081], [-8.422, 0.712, 23.058], [-1.923, 1.996, 23.053], [-6.571, 2.878, 23.065], [-8.732, -3.39, 23.058], [-4.395, 9.146, 23.076]]}, "structure_relaxed_in_r2scan": {"lattice_angstrom": [[-2.173, 11.292, 0.0], [-8.692, -7.528, 0.0], [-4.552, -0.11, 41.997]], "species": ["Pd", "Pd", "Pd", "Pd", "Pd", "Pd", "Pd", "Pd", "Pd", "Ga", "Ga", "Ga", "Pd", "Pd", "Pd", "Ga", "Ga", "Ga", "Ga", "Ga", "Ga", "Ga", "Ga", "Ga", "Pd", "Pd", "Pd", "Pd", "Pd", "Pd", "Pd", "Pd", "Pd", "Se", "Se", "Se", "Se", "Se", "Se", "Se", "Cd", "Cd", "Cd", "Cd", "Cd", "Cd", "Cd", "Se", "Se", "Se", "Se", "Se", "Se", "Se", "Cd", "Cd", "Cd", "Cd", "Cd", "Cd", "Cd", "Se", "Se", "Se", "Se", "Se", "Se", "Se", "Cd", "Cd", "Cd", "Cd", "Cd", "Cd", "Cd", "Se", "Se", "Se", "Se", "Se", "Se", "Se", "Cd", "Cd", "Cd", "Cd", "Cd", "Cd", "Cd", "Se", "Se", "Se", "Se", "Se", "Se", "Se", "Cd", "Cd", "Cd", "Cd", "Cd", "Cd", "Cd", "Se", "Se", "Se", "Se", "Se", "Se", "Se", "Cd", "Cd", "Cd", "Cd", "Cd", "Cd", "Cd", "Se", "Se", "Se", "Se", "Se", "Se", "Se", "Cd", "Cd", "Cd", "Cd", "Cd", "Cd", "Cd", "Se", "Se", "Se", "Se", "Se", "Se", "Se", "Ga", "Ga", "Ga", "Pd", "Pd", "Pd", "Ga", "Ga", "Ga", "Ga", "Ga", "Ga", "Ga", "Ga", "Pd", "Pd", "Pd", "Pd", "Pd", "Pd", "Pd", "Pd", "Pd", "Ga", "Pd", "Ga", "Ga", "Pd", "Pd", "Ga", "Ga", "Ga", "Ga", "Ga", "Ga", "Ga", "Ga", "Ga", "Pd", "Pd", "Pd", "Pd", "Pd", "Pd", "Pd", "Pd", "Pd", "Ga", "Ga", "Ga", "Pd", "Pd", "Pd", "Ga", "Ga", "Ga", "Ga", "Ga", "Ga", "Ga", "Ga", "Ga", "Pd", "Pd", "Pd", "Pd", "Pd", "Pd", "Pd", "Pd", "Pd", "Ga", "Ga", "Ga", "Pd", "Pd", "Pd", "Ga", "Ga", "Ga", "Ga", "Ga", "Ga", "Ga", "Ga", "Ga"], "cartesian_positions_angstrom": [[-4.405, 3.104, -17.974], [-2.794, -1.255, -17.987], [-8.512, -5.206, -17.963], [-7.192, 3.756, -17.994], [-4.151, 7.3, -17.976], [-6.32, 1.004, -17.986], [-9.373, -2.493, -17.98], [-6.567, -3.117, -17.957], [-2.195, 9.419, -17.947], [-3.103, 5.122, -17.062], [-5.178, -1.134, -17.075], [-9.59, 3.958, -17.058], [-6.699, 6.403, -16.84], [-2.333, 1.389, -16.832], [-8.856, 0.13, -16.827], [-5.67, 4.28, -15.938], [-5.389, 8.333, -15.94], [-6.834, -4.709, -15.9], [-1.084, 3.342, -15.879], [-1.252, -0.663, -15.902], [-4.646, 1.488, -15.878], [-7.477, 2.059, -15.943], [-7.893, -2.013, -15.913], [-2.522, 7.865, -15.89], [-1.529, 5.665, -15.131], [-6.447, -0.035, -15.147], [-9.901, 2.288, -15.126], [-3.502, 3.498, -15.112], [-8.602, -6.188, -15.099], [-3.565, -0.692, -15.105], [-4.312, 6.29, -15.085], [-5.648, -2.714, -15.066], [-7.975, 4.356, -15.096], [-6.488, 6.248, -13.065], [-2.259, -1.238, -12.825], [-6.42, -1.182, -12.831], [-4.3, 2.623, -12.761], [-8.788, 2.588, -12.804], [-8.683, -5.084, -12.735], [-2.144, 6.2, -12.733], [-6.46, -3.814, -12.055], [-4.401, 7.527, -12.014], [-6.502, 3.839, -11.961], [-8.675, 0.032, -12.013], [-4.289, 0.122, -11.868], [-0.11, -0.015, -11.828], [-2.118, 3.714, -11.794], [-6.497, -3.747, -9.362], [-4.35, 7.524, -9.332], [-6.542, 3.782, -9.297], [-8.68, 0.006, -9.327], [-4.364, 0.032, -9.223], [-0.021, -0.02, -9.189], [-2.146, 3.774, -9.159], [-8.634, -5.013, -8.418], [-2.169, 6.318, -8.424], [-6.534, -1.264, -8.422], [-8.684, 2.494, -8.417], [-2.211, -1.28, -8.413], [-4.368, 2.548, -8.412], [-6.521, 6.292, -8.424], [-8.692, -5.018, -5.757], [-2.173, 6.273, -5.757], [-6.519, -1.255, -5.757], [-8.692, 2.509, -5.757], [-2.173, -1.255, -5.757], [-4.346, 2.509, -5.757], [-6.519, 6.273, -5.757], [-6.519, -3.764, -4.877], [-8.692, 0.0, -4.877], [-4.346, 0.0, -4.877], [-6.519, 3.764, -4.877], [0.0, 0.0, -4.877], [-2.173, 3.764, -4.877], [-4.346, 7.528, -4.877], [-6.519, -3.764, -2.212], [-8.692, 0.0, -2.212], [-4.346, 0.0, -2.212], [-6.519, 3.764, -2.212], [0.0, 0.0, -2.212], [-2.173, 3.764, -2.212], [-4.346, 7.528, -2.212], [-8.692, -5.018, -1.332], [-2.173, 6.273, -1.332], [-6.519, -1.255, -1.332], [-8.692, 2.509, -1.332], [-2.173, -1.255, -1.332], [-4.346, 2.509, -1.332], [-6.519, 6.273, -1.332], [-8.692, -5.018, 1.332], [-2.173, 6.273, 1.332], [-6.519, -1.255, 1.332], [-8.692, 2.509, 1.332], [-2.173, -1.255, 1.332], [-4.346, 2.509, 1.332], [-6.519, 6.273, 1.332], [-6.519, -3.764, 2.212], [-8.692, 0.0, 2.212], [-4.346, 0.0, 2.212], [-6.519, 3.764, 2.212], [0.0, 0.0, 2.212], [-2.173, 3.764, 2.212], [-4.346, 7.528, 2.212], [-6.519, -3.764, 4.877], [-8.692, 0.0, 4.877], [-4.346, 0.0, 4.877], [-6.519, 3.764, 4.877], [0.0, 0.0, 4.877], [-2.173, 3.764, 4.877], [-4.346, 7.528, 4.877], [-8.692, -5.018, 5.757], [-2.173, 6.273, 5.757], [-6.519, -1.255, 5.757], [-8.692, 2.509, 5.757], [-2.173, -1.255, 5.757], [-4.346, 2.509, 5.757], [-6.519, 6.273, 5.757], [-8.685, -5.028, 8.388], [-2.188, 6.324, 8.417], [-6.592, -1.32, 8.401], [-8.744, 2.636, 8.448], [-2.202, -1.301, 8.44], [-4.257, 2.479, 8.435], [-6.443, 6.174, 8.406], [-8.683, 0.086, 9.183], [-4.388, -0.044, 9.216], [-6.441, -3.861, 9.211], [-2.1, 3.827, 9.272], [-4.365, 7.5, 9.37], [-0.118, 0.049, 9.396], [-6.478, 3.659, 9.365], [-5.227, -0.431, 11.754], [-9.33, 0.633, 11.74], [-6.544, -4.423, 11.812], [-1.62, 4.074, 11.932], [-5.707, 3.72, 11.903], [-0.836, 0.421, 12.007], [-4.629, 7.566, 12.06], [-3.472, 2.894, 13.016], [-6.009, -2.405, 13.03], [-10.45, 2.378, 13.069], [-7.644, 5.123, 13.425], [-3.105, 0.242, 13.437], [-9.789, -1.342, 13.429], [-7.904, -6.125, 14.04], [-3.478, 6.394, 14.023], [-4.39, 9.233, 13.998], [-6.214, 7.01, 14.091], [-8.764, -3.481, 14.16], [-6.573, 2.939, 14.108], [-8.361, 0.664, 14.106], [-5.528, 0.246, 14.176], [-7.285, -1.402, 14.997], [-8.922, 2.977, 15.0], [-2.218, 8.384, 15.067], [-4.472, -2.004, 15.074], [-2.441, 4.279, 15.128], [-6.511, -4.144, 15.181], [-5.226, 4.951, 15.16], [-0.87, -0.133, 15.213], [-4.389, 2.219, 15.181], [-3.231, 0.098, 16.021], [-6.868, 1.265, 16.328], [-9.724, -1.253, 16.005], [-7.614, 4.996, 16.038], [-9.049, -5.01, 16.231], [-4.68, 7.541, 16.274], [-2.706, 2.698, 17.102], [-4.87, -3.566, 17.143], [-9.26, 1.446, 17.081], [-7.693, -3.044, 17.133], [-3.358, 9.487, 17.153], [-5.54, 3.259, 17.17], [-10.176, 4.137, 17.121], [-3.682, 5.387, 17.149], [-5.818, -0.897, 17.093], [-6.63, -5.123, 18.052], [-2.273, 7.402, 18.01], [-4.454, 1.174, 18.062], [-1.446, 4.654, 18.038], [-3.622, -1.587, 18.028], [-7.988, 3.397, 18.039], [-1.643, 0.492, 18.073], [-6.012, 5.525, 18.094], [-8.152, -0.772, 18.015], [-9.03, -5.011, 18.978], [-4.686, 7.551, 19.001], [-6.866, 1.26, 19.001], [-3.969, 3.791, 19.339], [-6.133, -2.496, 19.336], [-10.49, 2.511, 19.335], [-6.361, 3.964, 20.106], [-8.516, -2.305, 20.085], [-2.016, -1.047, 20.101], [-2.617, 5.759, 20.083], [-4.783, -0.514, 20.078], [-9.148, 4.495, 20.088], [-2.934, 1.634, 20.097], [-7.294, 6.636, 20.113], [-9.451, 0.344, 20.053], [-1.554, 3.667, 20.997], [-3.727, -2.612, 21.013], [-8.085, 2.395, 21.009], [-5.078, 5.938, 21.033], [-7.239, -0.341, 21.017], [-0.732, 0.918, 21.024], [-5.282, 1.754, 21.017], [-7.464, -4.524, 21.016], [-3.101, 8.021, 21.019], [-3.976, 3.784, 22.01], [-6.132, -2.49, 22.007], [-10.492, 2.523, 22.001], [-7.62, 5.039, 22.278], [-9.767, -1.245, 22.265], [-3.254, 0.028, 22.283], [-7.826, -6.073, 23.06], [-3.47, 6.467, 23.05], [-5.632, 0.22, 23.06], [-6.28, 7.028, 23.061], [-8.432, 0.732, 23.042], [-1.929, 2.02, 23.048], [-6.588, 2.887, 23.055], [-8.749, -3.392, 23.055], [-4.402, 9.153, 23.059]]}}], "notes_on_the_results": {"notes": ["in cells 1 and 2 the two interfaces together are rich in the semiconductor's anions, as the search could choose among a face's endings and add atoms; a real contact with fewer to draw on could have another barrier", "at electron barriers under 0.16 eV the Fermi level is inside r²SCAN's own conduction band, whose electrons may hold the barrier up", "the search could add or remove atoms at the chemical potentials given, as if from a reservoir, and the interface energy includes what that gained; had the two crystals been their only source, with pure elements left over, the same cells would give 1.43 J/m², or less if those elements reacted in turn", "the calculated gap is 0.2 to 0.4 eV narrower than the measured one"]}, "run_times": ["structure search with the learned potential PET-MAD, 2 runs (223 to 224 atoms): 855 to 1,089 s each on 16 vCPUs (AMD EPYC, Intel Xeon).", "r²SCAN relaxation in our DFT code, 2 runs (223 to 224 atoms): 272 to 329 s each on 60 vCPUs (AMD EPYC).", "r²SCAN single point in our DFT code (223 atoms): 3,062 s on 60 vCPUs (AMD EPYC).", "r²SCAN single point in our DFT code (224 atoms): 997 s on 60 vCPUs (Intel Xeon)."]}